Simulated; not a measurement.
{"formula": "AcAm3N4", "space_group": "Cmmm", "property": "relaxed structure and formation energy", "method": {"name": "r²SCAN", "program": "dft", "known_error": "On compounds of Pa to Cm in our tests, with or without rVV10, it missed over 50 measured formation enthalpies by 0.07 to 0.08 eV per atom and 147 volumes by 2.2% on average."}, "notes": ["DFT took every step of the relaxation. No distortion of lower symmetry was looked for, except any that an order of spins or orbitals brings, so the crystal may be unstable against one.", "The values with spin–orbit coupling rest on a further run, with no atom moved and the spins started along c. All the others leave it out. With Pa to Cm we haven't tested the coupling's effect on the formation energy against measurement, and it can differ much between functionals and between programs.", "The hull is built from a list of measured and predicted phases of these elements, in the same method. Most of those were relaxed by a learned potential and then loosely by DFT, which in a few left the potential's cell as it was.", "In our tests the cohesive energies of Th to Cm missed by up to 1 eV per atom.", "The density takes Am's mass number as 243.", "The states at the Fermi level are averaged over about 0.1 eV.", "A label such as Am1 counts that element's sites, in the structure's order.", "The formation energy is relative to fcc Ac, distorted double hcp Am (antiferromagnetic in r²SCAN, unlike the real metal) and N₂ molecules.", "Our list of phases has no other structure of this formula, so none was compared.", "Nearly all the compounds of Am from which the hull is built are copies of like elements' compounds, so a missing competing phase is likelier than usual.", "A partly filled 5f shell has several states in r²SCAN, and a calculation can end in one that is up to 0.1 eV per atom above the lowest, with another gap and another ranking of the magnetic orders. In our tests, r²SCAN's volumes for metals with moments on americium ran from 4 to 15% too large. In our tests against measurement, r²SCAN bound trivalent americium too weakly, by about 0.8 eV for each Am atom, and tetravalent by 0.4. So it can make americium divalent where it really isn't.", "The moments on americium are the spins alone, without the orbital moment. In trivalent americium, the usual kind, the orbital moment cancels the spin, so americium may really have no moment.", "DFT can miss strong correlation in the 5f bands of americium, so the real states at the Fermi level may be quite different.", "r²SCAN can give a metal moments that are too large, or that the real one lacks, and can choose the wrong order."], "caution": "Some of these results are doubtful; see the notes after them.", "values": {"formation_energy_eV_per_atom": -1.238, "energy_above_hull_meV_per_atom": 59, "cohesive_energy_eV_per_atom": 4.93, "band_gap_eV": 0.0, "states_at_fermi_level_per_eV_per_atom": 0.52, "unenhanced_sommerfeld_coefficient_mJ_per_K2_per_mol_of_atoms": 1.24, "density_g_per_cm3": 12.48, "volume_Å3_per_atom": 16.83, "magnetic_order": "ferromagnetic", "kind_of_order_is_decided_in_this_method": true, "net_moment_μB_per_formula_unit": 18.0, "formation_energy_with_spin_orbit_eV_per_atom": -1.316, "band_gap_with_spin_orbit_eV": 0.0, "states_at_fermi_level_with_spin_orbit_per_eV_per_atom": 0.96, "dimensions_of_bonding": 3, "is_polar": false, "nearest_neighbours_Å": {"Am–N": 2.44, "Ac–N": 2.69}, "neighbours": {"Ac": "6 N at 2.69 Å, 2 Ac at 3.62 Å and 10 Am at 3.63 Å [AcN₆ octahedron, angles 85 to 95°]", "Am1": "6 N at 2.44 Å, 10 Am (2 at 3.62 and 8 at 3.63 Å) and 2 Ac at 3.63 Å [AmN₆ octahedron, angles 84 to 96°]", "Am2": "6 N (4 at 2.56 and 2 at 2.57 Å), 8 Am (2 at 3.62 and 6 at 3.63 Å) and 4 Ac at 3.63 Å [AmN₆ octahedron, angles 84 to 96°]", "N1": "4 Am (2 at 2.44 and 2 at 2.57 Å) and 2 Ac at 2.69 Å", "N2": "5 Am (1 at 2.44 and 4 at 2.56 Å) and 1 Ac at 2.69 Å"}, "lowest_mixture_of_other_formulas": [{"formula": "AmN", "space_group": "Fm-3m", "share_of_atoms": 0.75, "formation_energy_eV_per_atom": -1.298, "structure_is_by_analogy": true}, {"formula": "AcN", "space_group": "P6_3mc", "share_of_atoms": 0.25, "formation_energy_eV_per_atom": -1.291, "structure_is_from": "the Materials Project"}], "energy_above_that_mixture_meV_per_atom": 59}, "structure": {"cell": {"a": 7.254, "b": 10.27, "c": 3.615}, "sites": [["Ac", "2a", 0, 0, 0], ["Am", "2b", 0.5, 0, 0], ["Am", "4f", 0.25, 0.25, 0.5], ["N", "4h", 0.2741, 0, 0.5], ["N", "4i", 0, 0.2622, 0]], "relaxed_in": "r²SCAN", "before_relaxation": {"source": "a guess, made by putting other elements into a known structure and scaling its cell", "space_group": "Cmmm", "cell": {"a": 7.467, "b": 10.533, "c": 3.719}, "sites": [["Ac", "2a", 0, 0, 0], ["Am", "2b", 0.5, 0, 0], ["Am", "4f", 0.25, 0.25, 0.5], ["N", "4h", 0.2658, 0, 0.5], ["N", "4i", 0, 0.2571, 0]]}}, "notes_on_the_results": {"notes": ["Through its 6 N, Ac shares edges with 2 Ac and 10 Am, and corners with 6 Am. Through its 6 N, Am1 shares edges with 2 Ac and 10 Am, and corners with 6 Ac. Through its 6 N, Am2 shares edges with 4 Ac and 8 Am, and corners with 6 Am (Am–N–Am 172 to 174°).", "Actinium and americium have no stable isotopes, so this crystal is radioactive.", "Spin–orbit coupling's change in the states at the Fermi level is so large that it may come from a sharp peak in the density of states, and is then unreliable."]}, "run_times": {"relaxation_and_ground_state": ["r²SCAN single point, 6 runs (spin-polarised): from 33 s (8 atoms, 54 k-points) to 3.0 min (16 atoms, 40 k-points) on 4 vCPUs (Intel Xeon), summing to 8.1 min.", "r²SCAN single point, 11 runs (spin-polarised): from 40 s (16 atoms, 168 k-points, light settings) to 2.1 min (16 atoms, 336 k-points) on 16 vCPUs (Intel Xeon), summing to 12 min.", "r²SCAN relaxation, 7 runs (spin-polarised): from 95 s (8 atoms, 250 k-points, 6 steps) to 18 min (16 atoms, 144 k-points, 16 steps) on 16 vCPUs (Intel Xeon), summing to 60 min.", "r²SCAN single point with band energies, 2 runs (8 atoms, 672 k-points, spin-polarised): 38 s (bands at 4 k-points) and 77 s (bands at 272 k-points) on 16 vCPUs (Intel Xeon).", "r²SCAN single point with density of states (8 atoms, 128 k-points, 1,024-point k-mesh for the density of states, spin-polarised): 23 s on 16 vCPUs (Intel Xeon).", "r²SCAN+SOC single point with density of states (8 atoms, 128 k-points, 1,024-point k-mesh for the density of states): 73 s on 16 vCPUs (AMD EPYC).", "Together these used 21 vCPU-hours."]}}